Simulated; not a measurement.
{"formula": "Y5Ni2Zn", "space_group": "I4/mcm", "property": "electric field gradients and quadrupole couplings", "method": {"name": "r²SCAN", "program": "our DFT code", "known_error": "In our tests on 74 crystals, none a known magnet or with a U, 83 quadrupole couplings lay typically 10% from the measured ones, but small ones can be far off, and in four salts with nearly degenerate d orbitals Fe's Mössbauer splittings were mostly 1.6 to 3 times too large."}, "notes": ["The gradients are for atoms at rest. Vzz is the tensor's principal value of largest size. A coupling is the size of eQVzz/h, for the isotope's tabulated quadrupole moment Q (Stone, IAEA, INDC(NDS)-0833, 2021). A site's number counts its element's sites in the structure's order.", "The gradient at Ni is less sure than the known error says. In our repeats of gradients over 0.3 × 10²¹ V/m² that passed our other checks, our DFT code's and VASP's sizes differed by over a quarter at 17 of 48 sites of Ni and 12 of 44 of Ir, against 4% of all others.", "The gradients are those of the magnetic state, whose order, uneven filling of the orbitals or slight distortion can give a site a gradient or an asymmetry that the structure's symmetry forbids. Where it makes a site's atoms differ, the largest is given. An NQR line leaves out the hyperfine field of that order, which would split it."], "caution": "Some of these results are doubtful; see the notes after them.", "values": {"sites": {"Y1": {"Vzz_1e21_V_per_m2": 3.0, "asymmetry": 0.0}, "Y2": {"Vzz_1e21_V_per_m2": 2.3, "asymmetry": 0.02}, "Ni": {"Vzz_1e21_V_per_m2": -4.17, "asymmetry": 0.16, "isotope": "61Ni", "quadrupole_coupling_size_MHz": 16.4, "highest_NQR_line_MHz": 8.21}, "Zn": {"Vzz_1e21_V_per_m2": -0.28, "asymmetry": 0.0, "Vzz_axis": "along c (towards a neighbouring Y)", "isotope": "67Zn", "quadrupole_coupling_size_MHz": 0.827, "highest_NQR_line_MHz": 0.248}}}, "structure": {"cell": {"a": 7.652, "c": 12.96}, "sites": [["Y", "4c", 0, 0, 0], ["Y", "16l", 0.1615, 0.6615, 0.1382], ["Ni", "8h", 0.3749, 0.8749, 0], ["Zn", "4a", 0, 0, 0.25]], "relaxed_in": "r²SCAN", "starting_structure": "a calculated one from the Alexandria database"}, "ground_state": {"method": "r²SCAN", "program": "our DFT code", "energy_above_hull_meV_per_atom": 26, "magnetic_order": "ferromagnetic", "kind_of_order_is_decided_in_this_method": false}, "notes_on_the_results": {"notes": ["At Y1, Y2 and Ni, a coarser mesh of k-points may change the gradient by up to a quarter, or by 0.04 × 10²¹ V/m² where it is small.", "The remaining notes are on the crystal's structure and ground state.", "The magnetic order is undecided, since the lowest states are too close to rank with confidence. DFT often gives a metal weak moments that the real one lacks, so this one's may not be real."]}, "run_times": {"this_property": ["Our DFT code, r²SCAN single point with electric field gradients, 2 runs (16 atoms, spin-polarised): 49 s (245 k-points) and 99 s (600 k-points) on 16 vCPUs (AMD EPYC)."]}}